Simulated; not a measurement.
{"formula": "CrV3Se6", "space_group": "P-1", "property": "dielectric response", "method": {"name": "PBEsol+U (U = 2.8 eV on Cr and 2.4 eV on V) perturbation theory, at 0 K", "program": "dft", "known_error": "In our tests of PBEsol on magnetic insulators, nearly all with a U, the electronic permittivity was typically 17% above the measured one (17 crystals, whose mean errors ran from 5 to 40%), and the static one typically 15% off, mostly too high, and at worst by about 43% (19, many measured at room temperature)."}, "notes": ["HSE06, or a U, can also open a gap in a crystal that is really a metal, and an insulator's response then doesn't apply to it.", "The remaining notes are on the crystal's structure and ground state.", "r²SCAN can give a metal moments that are too large, or that the real one lacks, and can choose the wrong order."], "caution": "Some of these results are doubtful; see the notes after them.", "structure": {"cell": {"a": 6.299, "b": 6.202, "c": 6.96, "alpha": 89.56, "beta": 117.48, "gamma": 118.35}, "sites": [["Cr", "1a", 0, 0, 0], ["V", "1g", 0, 0.5, 0.5], ["V", "2i", 0.3534, 0.1993, 0.5287], ["Se", "2i", 0.1517, 0.9082, 0.7419], ["Se", "2i", 0.1756, 0.7656, 0.2663], ["Se", "2i", 0.5056, 0.5973, 0.7576]], "relaxed_in": "r²SCAN", "starting_structure": "a calculated one from the Alexandria database"}, "values": {"static_permittivity": null, "electronic_permittivity": null, "ionic_permittivity": null, "refractive_index": null, "principal_refractive_indices": null, "birefringence": null, "reflectance_below_the_gap": null, "electronic_polarisability_Å3_per_formula_unit": null, "static_permittivity_tensor": null, "electronic_permittivity_tensor": null, "born_charges_e": null, "infrared_active_frequencies_cm-1": null, "permittivity_that_each_adds": null, "other_optical_frequencies_cm-1": null, "highest_polar_longitudinal_frequency_cm-1": null}, "ground_state": {"method": "r²SCAN", "program": "dft", "energy_above_hull_meV_per_atom": 53, "magnetic_order": "ferromagnetic"}, "notes_on_the_results": {"notes": ["No permittivity is given. In r²SCAN the gap is under 0.3 eV, so the crystal was relaxed again in PBEsol+U, with a U of 2.8 eV on Cr and 2.4 eV on V. These results are for that crystal, and the structure that is given is the one from which it began. The new cell is 1.4% smaller. In PBEsol+U the crystal has no gap, so it screens a steady field completely.", "The crystal has no gap in r²SCAN, and a separate run found one of 0.33 eV in HSE06.", "The remaining notes are on the crystal's structure and ground state.", "The ground state's bands, in r²SCAN, touch or overlap only slightly, and that functional can close a real gap."]}, "run_times": {"this_property": ["r²SCAN+U single point, 13 runs (10 atoms, spin-polarised): from 10 s (3×3×3 k-mesh, light settings) to 25 s (48 k-points) on 4 vCPUs (AMD EPYC), summing to 4.5 min.", "r²SCAN+U single point (10 atoms, 6×6×6 k-mesh, spin-polarised): 30 s on 16 vCPUs (AMD EPYC).", "r²SCAN+U search for the lowest filling of the orbitals, 2 runs (10 atoms, spin-polarised, light settings): 31 s (3×3×3 k-mesh) and 2.5 min (12 k-points) on 4 vCPUs (AMD EPYC).", "r²SCAN+U relaxation, 3 runs (10 atoms, spin-polarised): from 32 s (108 k-points, 4 steps) to 98 s (210 k-points, 11 steps) on 16 vCPUs (AMD EPYC), summing to 2.8 min.", "PBEsol+U single point, 13 runs (10 atoms, spin-polarised): from 9 s (3×3×3 k-mesh, light settings) to 20 s (48 k-points) on 4 vCPUs (AMD EPYC), summing to 3.1 min.", "PBEsol+U search for the lowest filling of the orbitals, 2 runs (10 atoms, spin-polarised, light settings): 15 s (3×3×3 k-mesh) and 2.2 min (12 k-points) on 4 vCPUs (AMD EPYC).", "PBEsol+U relaxation, 3 runs (10 atoms, spin-polarised): from 50 s (210 k-points, 5 steps) to 54 s (210 k-points, 7 steps) on 16 vCPUs (AMD EPYC), summing to 2.6 min.", "PBEsol+U single point with band energies, 6 runs (10 atoms, 448 k-points, spin-polarised): from 35 s (bands at 52 k-points) to 53 s (bands at 327 k-points) on 16 vCPUs (AMD EPYC), summing to 4.1 min.", "Together these used 3.5 vCPU-hours."]}}